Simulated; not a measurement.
{"formula": "Ca2AgAuP2", "space_group": "P-6m2", "property": "relaxed structure and formation energy", "method": {"name": "r²SCAN", "program": "dft", "known_error": "On compounds other than oxides and halides in our tests, it missed measured formation enthalpies by 0.06 eV per atom and volumes by 1.6% on average. Its competing phases and elements may have used any of our builds. Put on one zero, their energies agreed within 0.13 meV per atom in nine of ten, but about one magnetic run in fifty ended in another state."}, "notes": ["A learned potential took the relaxation's first steps, and DFT finished it. No distortion of lower symmetry was looked for, except any that an order of spins or orbitals brings, so the crystal may be unstable against one.", "The values with spin–orbit coupling rest on a further run, with no atom moved. All the others leave it out.", "The hull is built from a list of measured and predicted phases of these elements, in the same method. Most of those were relaxed by a learned potential and then loosely by DFT, which in a few left the potential's cell as it was.", "In our tests the cohesive energies of 22 transition metals missed by 0.4 eV per atom on average, and a compound carries its elements' errors in proportion.", "A label such as P1 counts that element's sites, in the structure's order.", "Our list of phases has no other structure of this formula, so none was compared."], "caution": "Some of these results are doubtful; see the notes after them.", "structure": {"cell": {"a": 4.29, "c": 7.837}, "sites": [["Ca", "2g", 0, 0, 0.2501], ["Ag", "1c", "1/3", "2/3", 0], ["Au", "1f", "2/3", "1/3", 0.5], ["P", "1d", "1/3", "2/3", 0.5], ["P", "1e", "2/3", "1/3", 0]], "relaxed_in": "r²SCAN", "before_relaxation": {"source": "a calculated one from the Open Quantum Materials Database", "space_group": "P-6m2", "cell": {"a": 4.317, "c": 7.877}, "sites": [["Ca", "2g", 0, 0, 0.2498], ["Ag", "1c", "1/3", "2/3", 0], ["Au", "1f", "2/3", "1/3", 0.5], ["P", "1d", "1/3", "2/3", 0.5], ["P", "1e", "2/3", "1/3", 0]]}}, "values": {"formation_energy_eV_per_atom": -0.931, "energy_above_hull_meV_per_atom": 14, "cohesive_energy_eV_per_atom": 3.8, "band_gap_eV": 0.0, "states_at_fermi_level_per_eV_per_atom": 0.012, "unenhanced_sommerfeld_coefficient_mJ_per_K2_per_mol_of_atoms": 0.03, "density_g_per_cm3": 5.94, "volume_Å3_per_atom": 20.82, "magnetic_order": "none", "formation_energy_with_spin_orbit_eV_per_atom": -0.938, "band_gap_with_spin_orbit_eV": 0.0, "states_at_fermi_level_with_spin_orbit_per_eV_per_atom": 0.011, "dimensions_of_bonding": 3, "is_polar": false, "nearest_neighbours_Å": {"Ag–P": 2.48, "Au–P": 2.48, "Ca–Au": 3.16}, "neighbours": {"Ca": "3 Au at 3.16 Å, 6 P at 3.16 Å and 3 Ag at 3.16 Å [CaP₆ octahedron, angles 86 to 94°]", "Ag": "3 P at 2.48 Å and 6 Ca at 3.16 Å [AgP₃ trigonal plane]", "Au": "3 P at 2.48 Å and 6 Ca at 3.16 Å [AuP₃ trigonal plane]", "P1": "3 Au at 2.48 Å and 6 Ca at 3.16 Å", "P2": "3 Ag at 2.48 Å and 6 Ca at 3.16 Å"}, "shortest_distances_of_other_pairs_Å": {"Ca–Ca": 3.92}, "lowest_mixture_of_other_formulas": [{"formula": "CaAgP", "space_group": "P-62m", "share_of_atoms": 0.5, "formation_energy_eV_per_atom": -0.876, "structure_is_from": "the Materials Project"}, {"formula": "CaAuP", "space_group": "P6_3/mmc", "share_of_atoms": 0.5, "formation_energy_eV_per_atom": -1.014, "structure_is_from": "the Materials Project"}], "energy_above_that_mixture_meV_per_atom": 14}, "notes_on_the_results": {"notes": ["The states at the Fermi level are averaged over about 0.1 eV. The mesh of k-points doesn't resolve so few, so they and the Sommerfeld coefficient are only rough.", "Through its 6 P, Ca shares faces with 2 Ca, edges with 6 Ca, 3 Ag and 3 Au, and corners with 12 Ca (Ca–P–Ca 134°), 3 Ag and 3 Au. Through its 3 P, Ag shares edges with 6 Ca, and corners with 6 Ca and 6 Ag (Ag–P–Ag 120°). Through its 3 P, Au shares edges with 6 Ca, and corners with 6 Ca and 6 Au (Au–P–Au 120°).", "The formation energy is relative to fcc Ca, fcc Ag, fcc Au and black P (measured enthalpies usually start from red P or else from white P, which lies higher).", "No lower state came from starting with parallel spins.", "It has no gap, as the valence and conduction bands overlap, by at least 0.37 eV.", "With spin–orbit coupling it has no gap, as the valence and conduction bands overlap by at least 0.31 eV. Without it there is none, as they overlap by at least 0.37 eV. The two overlaps come from different k-points, so a change in them needn't all be the coupling's."]}, "run_times": {"relaxation_and_ground_state": ["The learned potential PET-MAD, first guess at the structure, which DFT may not use (6 atoms): 15 s on 4 vCPUs (Intel Xeon).", "r²SCAN single point, 5 runs (6 atoms): from 7 s (320 k-points, light settings) to 13 s (1,008 k-points) on 4 vCPUs (AMD EPYC), summing to 49 s.", "r²SCAN relaxation (6 atoms, 405 k-points, 4 steps): 13 s on 4 vCPUs (AMD EPYC).", "r²SCAN single point with band energies, 2 runs (6 atoms, 405 k-points): 11 s (bands at 9 k-points) and 17 s (bands at 155 k-points) on 4 vCPUs (AMD EPYC).", "r²SCAN single point with band energies (6 atoms, 405 k-points, bands at 441 k-points): 9 s on 16 vCPUs (AMD EPYC).", "r²SCAN single point with density of states (6 atoms, 196 k-points, 1,568-point k-mesh for the density of states): 16 s on 4 vCPUs (AMD EPYC).", "r²SCAN+SOC single point with density of states (6 atoms, 196 k-points, 1,568-point k-mesh for the density of states): 16 s on 16 vCPUs (AMD EPYC).", "r²SCAN+SOC single point with band energies (6 atoms, 196 k-points, bands at 11 k-points): 19 s on 4 vCPUs (AMD EPYC).", "Together these used 16 vCPU-minutes."]}}